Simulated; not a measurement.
{"film": "amorphous In–Ga–Zn oxide (In:Ga:Zn = 2:2:1)", "defect": "one added H", "method": "Plane-wave PAW DFT in VASP 6.6.1, with the potentials In_d, Ga_d_GW, Zn, O and H, at 450 eV, in a periodic amorphous cell of about 72 metal atoms, made self-consistent at the one k-point (¼, ¼, ¼). Each run begins with a rough one in PBEsol, which in a charged cell gives a BRMIX warning, as it starts from neutral atoms. Every run is a single point at a structure that r²SCAN relaxed in our DFT code, in a cell that a learned potential had quenched. A defect's structure is a minimum from a search about one site. It needn't be the lowest there, nor its charge the stable one. The cell has one defect for about 100 O, and a uniform background cancels any charge. Its O are matched to the perfect film's by the least movement, which also names any vacant site, and a distance from the defect is from the nearest of that site and its H. r²SCAN and LAK are meta-GGAs, and HSE06 is a screened hybrid. A shift is a core electron's binding energy, as XPS sees it, less its element's mean in the perfect cell. An initial-state shift has no hole, and is that of the depth of r²SCAN's 1s level, for the metals too. A shift with the hole comes from the cost in total energy of taking an electron from one atom's O 1s, In 3d, Ga 2p or Zn 2p shell and out of the cell, while the valence electrons relax, without spin, and the atoms and the other core electrons are held. That cost less the 1s level's depth is set against its mean over eight O, or two atoms of that metal, drawn at random from the perfect cell, and the difference is added to the initial-state shift. A defect's cell is aligned with the perfect one on the levels of the half of the atoms that lie furthest from the defect. The atoms described are any hydroxyl's O, the nearest metal to any H on metal and, where electrons are trapped, the nearby metal or pair of metals whose spheres gain most s electrons in r²SCAN. Beside an H, those must also match the metals that hold the electrons in our DFT code. If that leaves no O or no metal, the most changed one is added, which is that within 4 Å whose 1s level the defect moves most, up or down. In, Ga and Zn count as bonded to O within 2.65, 2.35 and 2.5 Å, and to H within 2.45, 2.2 and 2.25, and H to O within 1.3.", "film's_making": "The film is modelled by 8 cubic, periodic and stoichiometric cells of 168 atoms, with no surface and no hydrogen of their own. A learned potential cooled each from a melt, at 10 K/ps from 1,900 to 700 K, at no pressure. r²SCAN relaxed the cells to zero pressure, though a cube keeps a shear stress of about 1 GPa, and aged them: it put a vacancy (neutral, and +2) or a proton at each O, or a hydride beside each metal atom, relaxed, undid that and relaxed again, and kept any form that was over 0.04 eV lower with no O–O or metal–metal bond. A wider search can still find lower ones. A sputtered or ALD film isn't made so, and its structure may differ.", "known_errors": "An initial-state shift can have the wrong sign beside a defect: in our first 450 or so defects, r²SCAN's hole added 0.4 to 1.0 eV at a hydroxyl, and took 0.3 to 1.0 eV from a metal with trapped electrons, 0.2 ± 0.1 from a hydride's metal and 0.1 ± 0.2 from an O beside a vacancy. Beside a charged defect that was alone, with no free carriers, the shifts would be roughly 0.2 eV higher for each positive charge and lower for each negative one, which can be 100% of them, and that isn't added. The few drawn atoms leave the zero of the shifts with a hole unsure by about 0.04 eV, or 8% of a shift of 0.5 eV. In five defects' cells, a cutoff of 600 eV or four k-points moved r²SCAN's shifts by at most 0.01 eV, or 2% of their mean size. Between gases, such shifts were within about 5% of those of PySCF with all electrons, though each metal had only two or three gases. No larger cell was tried, and no second code has repeated a film.", "lab_check": "Against hydroxyls' measured O 1s shifts in eight crystalline hydroxides and oxyhydroxides, r²SCAN's were 14% (0.16 eV) off on average, mostly too small, which passes our bar of 25%. LAK's and HSE06's were 12% off. In amorphous InGaZnO₄, ZnGa₂O₄ and ZnAl₂O₄, seven separations of O 1s from a metal's line, less the same in that metal's own oxide, were 92% (0.23 eV) off in r²SCAN, which misses that bar, though the sources themselves scatter by 0.1 to 0.3 eV. The shifts of metal–metal bonds in GaSe and InSe had the right sign and were 33% too small, but are too few for a test. No shift at a vacancy or a hydride was checked.", "series": "XPS shifts: added H atoms in amorphous In–Ga–Zn oxide (In:Ga:Zn = 2:2:1)", "cell": {"name": "cell 5, site 70", "atoms_with_no_defect": "In28 Ga28 Zn14 O98", "side_Å": 12.82, "film's_density_g/cm³": 5.88}, "charge": "−1", "hydrogen_is": "H on metal", "atoms_within_4_Å_of_the_defect_or_described_below,_by_their_numbers_in_this_cell,_xyz_in_Å": "H 168: 0.00 0.00 0.00; Ga 55: -0.74 0.84 1.11; O 83: -2.61 0.43 0.40; In 24: -2.05 0.73 -1.66; O 139: 0.77 2.14 1.54; Zn 59: 0.91 2.63 -0.44; O 78: -0.98 2.46 -1.10; O 136: -0.88 -0.01 2.79; O 103: -2.14 -1.48 -1.50; O 86: 2.08 1.57 -1.53; In 16: -0.79 -2.92 -0.71; O 159: -1.61 -2.45 1.24; O 112: 1.17 -3.03 0.05; O 88: -0.55 0.54 -3.30; O 133: -1.80 2.37 1.71; Ga 33: 1.28 1.07 -3.05; O 99: 2.89 -0.41 2.00; Ga 43: -0.99 -1.85 3.01; In 9: -3.38 -1.50 0.37; In 2: 2.78 1.76 2.24; In 3: 3.41 -1.97 0.65", "about_this_form": ["The perfect film here is a lower form of the cell, to which the search for this defect led, though the drawn atoms are the first form's.", "This form came from a search for H on metal, which usually isn't the lowest at this charge: in r²SCAN a hydroxyl beside a metal–metal bond is often lower.", "The film doesn't go back once this defect is undone, so its changes include a lasting rearrangement."], "atoms": [{"line": "O 1s of atom 112", "is": "the most changed O within 4 Å", "neighbours_(and_how_many_O_each_metal_has)": "Zn at 1.97 Å (4 O), In at 2.10 Å (5 O), In at 2.15 Å (5 O), In at 2.55 Å (6 O)", "from_the_defect_Å": 3.25, "in_the_perfect_film": "In at 2.08 Å (5 O), Zn at 2.11 Å (5 O), In at 2.14 Å (5 O), In at 2.19 Å (6 O)", "moved_from_there_Å": 0.58, "initial-state_shift_in_r²SCAN_eV": 0.83, "of_which_the_change_from_the_perfect_film_eV": 0.87, "shift_with_the_hole_eV": {"r²SCAN": 0.58, "LAK": 0.6, "HSE06": 0.62}}, {"line": "Ga 2p of atom 55", "is": "the nearest metal to an H on metal", "neighbours": "O at 1.89, 1.95, 2.04 and 2.04 Å; H at 1.58 Å; nearest metal Ga at 2.89 Å", "from_the_defect_Å": 1.58, "in_the_perfect_film": "O at 1.79, 1.81, 1.87 and 1.88 Å; nearest metal Ga at 2.75 Å", "moved_from_there_Å": 0.45, "initial-state_shift_in_r²SCAN_eV": 0.0, "of_which_the_change_from_the_perfect_film_eV": 0.1, "shift_with_the_hole_eV": {"r²SCAN": -0.15, "LAK": -0.1, "HSE06": -0.18}}], "other_atoms_within_4_Å": {"columns": "the atom (and its neighbours), its distance from the defect in Å, its initial-state shift in r²SCAN, and the change in that from the perfect film, in eV", "rows": ["O 83 (In3Ga, was In2Ga) 2.68 -0.30 -0.26", "In 24 (5 O) 2.74 0.41 -0.04", "O 139 (InGa2Zn) 2.75 0.15 -0.14", "Zn 59 (4 O) 2.82 -0.05 0.09", "O 78 (In2Zn) 2.87 -0.48 0.04", "O 136 (InGa2) 2.93 0.09 -0.12", "O 103 (In4) 3.00 0.64 -0.02", "O 86 (InGaZn) 3.01 -0.62 0.08", "In 16 (5 O) 3.11 0.81 0.89", "O 159 (In3Ga, was In2Ga) 3.18 0.05 -0.06", "O 88 (In2GaZn) 3.38 0.51 -0.03", "O 133 (InGa2Zn, was InGa2) 3.43 -0.26 -0.35", "Ga 33 (4 O) 3.48 -0.19 -0.07", "O 99 (In2Ga) 3.54 -0.16 0.07", "Ga 43 (5 O) 3.67 -0.23 0.01", "In 9 (6 O, was 5 O) 3.72 0.21 -0.50", "In 2 (5 O) 3.98 0.18 0.07", "In 3 (6 O) 4.00 0.46 0.28"]}, "initial-state_shifts_in_r²SCAN_of_the_cell's_98_O": {"mean_change_from_the_perfect_film_of_the_11_within_4_Å_eV": 0.01, "greatest_eV": {"here": 0.83, "at_the_same_sites_in_the_perfect_film": 0.9}, "number_over_+0.8_eV": {"here": 3, "at_the_same_sites_in_the_perfect_film": 3}}, "rough_addition_to_the_shifts_beside_the_defect_if_it_were_alone,_with_no_background_or_free_carriers,_as_a_point_charge_in_the_film's_calculated_static_permittivity_eV": -0.21, "mean_seconds_for_one_hole_on_16_vCPUs,_with_the_last_two_starting_from_r²SCAN's_orbitals": {"the start in PBEsol": 231, "r²SCAN": 484, "LAK": 616, "HSE06": 2681}, "run_times": ["r²SCAN ground state, with core levels and field gradients, in VASP, 2 runs (168 to 169 atoms): 749 to 769 s each on 16 vCPUs (Intel Xeon).", "single points with a core hole in r²SCAN, then LAK, then HSE06, in VASP, 2 runs (169 atoms): 2,969 to 5,060 s each on 16 vCPUs (Intel Xeon).", "LAK ground state, with core levels and field gradients, in VASP (169 atoms): 822 s on 16 vCPUs (Intel Xeon).", "HSE06 ground state, with core levels and field gradients, in VASP (169 atoms): 3,463 s on 16 vCPUs (AMD EPYC)."]}